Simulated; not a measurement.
{"material": "amorphous SiO₂/largely crystalline HfO₂ with an oxide layer of 50% Ce and 50% Y", "family": "dipole layers between amorphous silica and largely crystalline hafnia", "design": {"dopant": "Y", "codopant": "Ce", "share": 50}, "added_cations_1e14_per_cm2": {"Ce": 3.63, "Y": 3.63}, "method": "Learned potentials made this structure. NEP89 quenched the two films, and PET-MAD relaxed them, and then, with every mass set to 25 u, melted the middle of the stack at 5000 K, held it at 3200 K for 4.5 ps, cooled it to 1400 K in 9 ps and then to 100 K, and relaxed it. r²SCAN at 500 eV (PAW, Γ point, dipole correction) then relaxed it for up to 12 steps, towards 0.12 eV/Å. Atoms tagged 0 stayed where the potentials put them, and those tagged 2 moved as one body. The undoped stacks' and crystalline oxides' values were calculated beforehand in the DFT code, with the same PAW files. A threshold shift is the vacuum step of a blank, which is the same stack with a layer of HfO₂, less this stack's.", "check_against_measurements": "This method missed its check: for six elements, differences between mean shifts were 0.32 V off, where 0.25 was allowed and predicting no change gives 0.44. That supports a large change's direction, and not its size. The other quantities are unchecked. No measured shift was compared for Ce. Measured with Y alone, in other stacks: −0.14 V for 0.1 nm of its oxide, and −0.22 V for 0.7 nm (Zheng et al., IEEE Transactions on Electron Devices, 2022).", "limits": "There is no silicon channel, gate metal or fixed charge, and the layer was put at the interface by hand. The potentials have no explicit long-range electrostatics. PET-MAD's energies favour large dipoles more than r²SCAN's do, so it probably exaggerates differences between layers. The slab's free faces can set its gap. The melt's height is fixed by an assumed volume for each oxide, which the added thickness mostly repeats.", "note": "This is one small glass. Its step scatters from glass to glass by 0.6 to 1.2 V, depending on the layer, so only the mean of many is a prediction. A state's shares are as the DFT code divides it among the atoms, and another division would give other shares.", "zero_of_the_shifts": "The blank only adds HfO₂ to HfO₂, which should shift nothing, yet its vacuum step lies 0.26 ± 0.05 V from that of the stack with no layer, for an unknown cause. So the zero of these shifts is unsure by about that much, and those from the blank were mostly more negative than the measured ones.", "threshold_shift_of_all_cells_V": {"mean": -0.413, "standard_error": 0.062, "cells": 125, "mean_from_the_stack_with_no_layer": -0.145}, "r2SCAN": {"vacuum_step_hafnia_less_silica_eV": -0.605, "slab_gap_eV": 1.079, "highest_filled_state_shares": {"O": 0.95, "Si": 0.0, "Hf": 0.05, "Y": 0.0, "Ce": 0.0}, "lowest_empty_state_shares": {"O": 0.03, "Si": 0.0, "Hf": 0.0, "Y": 0.0, "Ce": 0.96}, "threshold_shift_V": -0.764, "largest_force_left_eV_per_angstrom": 0.092, "dopants": {"Ce": {"effective_coordination_number": 5.12, "oxygen_bond_angstrom": 2.238, "share_of_its_oxygens_on_Si": 0.39, "share_of_its_oxygens_on_Hf": 0.7}, "Y": {"effective_coordination_number": 5.78, "oxygen_bond_angstrom": 2.284, "share_of_its_oxygens_on_Si": 0.33, "share_of_its_oxygens_on_Hf": 0.83}}, "Si_O_Si_bridges": 39, "oxygens_on_one_Si": 18, "O_O_bonds": 0}, "structure_from_the_learned_potentials": {"cell_angstrom": [10.5, 10.5, 30.0], "elements": "O O Si O O O O Si Si O O Si O O O Si O O Si Si Si O O Si O O O Si O O Si Si O O O O O Si Si O O O Si Si O O Si O O Si O O O O O O O O O Si O Si Si O O O O Si Si O O Si Hf O O O Hf Hf O O O Hf O Hf O Hf Hf O O Hf Hf O O O O Hf O O O O Hf Hf O Hf Hf O O O O O O O O O Hf Hf Hf Hf O O O O O Hf O O Hf O O O O Hf O O O Hf Hf O O O Hf O O O O Y O Y O O O O O O Ce O Ce O O Ce Y O Ce O Y O", "tags": "1000101110101100011011011111001100111011010100010001010111100101000010001122121211112122222221222112121221121122111212221221111111121222112212211111111111111111111111", "positions_angstrom": [[4.907, 10.094, 10.238], [0.514, 7.755, 8.298], [7.578, 5.099, 6.337], [5.448, 2.96, 7.691], [8.22, 2.144, 16.158], [6.96, 9.418, 6.119], [9.482, 10.468, 11.455], [0.041, 3.494, 11.882], [3.399, 0.128, 9.789], [1.35, 4.02, 5.752], [6.124, 7.901, 17.101], [0.034, 3.964, 6.737], [9.587, 2.676, 10.789], [3.794, 7.869, 11.788], [3.249, 5.728, 5.982], [6.077, 6.374, 8.59], [7.47, 6.648, 5.763], [9.982, 6.305, 10.121], [8.999, 1.201, 10.432], [3.808, 7.034, 6.747], [5.1, 2.3, 14.218], [2.494, 5.526, 16.312], [5.039, 7.69, 5.918], [0.876, 5.656, 15.927], [1.559, 3.767, 11.249], [4.106, 1.496, 13.275], [5.307, 1.586, 15.706], [6.216, 9.405, 16.533], [6.71, 7.757, 8.023], [0.316, 5.029, 7.928], [6.489, 10.403, 10.004], [2.431, 7.86, 12.728], [4.504, 6.445, 8.121], [2.979, 3.756, 7.824], [7.584, 10.11, 16.061], [2.501, 0.451, 11.074], [9.894, 4.969, 12.275], [4.164, 3.02, 8.648], [10.214, 6.497, 11.72], [5.811, 6.35, 12.903], [4.05, 3.232, 5.5], [2.014, 5.819, 9.624], [5.555, 2.891, 6.084], [8.456, 9.158, 11.788], [9.461, 0.794, 8.931], [3.743, 1.508, 9.056], [9.966, 0.881, 7.401], [7.37, 9.122, 10.554], [0.534, 10.145, 7.088], [2.902, 4.169, 6.232], [2.411, 9.718, 8.828], [5.793, 6.41, 10.235], [6.595, 4.036, 5.572], [7.716, 9.665, 13.133], [0.008, 2.388, 7.124], [4.443, 3.73, 14.684], [7.357, 1.172, 10.665], [3.642, 5.432, 11.759], [1.243, 6.864, 12.13], [0.559, 6.25, 8.939], [9.084, 4.483, 6.171], [4.847, 6.55, 11.634], [1.488, 8.949, 7.742], [4.021, 3.875, 9.999], [8.576, 0.774, 6.591], [6.12, 1.372, 5.909], [6.996, 5.216, 7.872], [7.029, 0.372, 6.845], [2.749, 4.73, 10.613], [2.605, 8.134, 6.856], [6.599, 0.377, 8.47], [6.583, 7.89, 6.399], [3.858, 3.98, 16.704], [4.964, 9.404, 15.471], [6.498, 5.555, 24.492], [1.579, 0.307, 22.686], [6.62, 1.798, 17.388], [2.69, 9.054, 22.968], [0.202, 2.26, 17.236], [9.356, 3.806, 22.488], [3.079, 0.244, 18.528], [9.457, 3.793, 16.657], [5.466, 9.287, 20.304], [9.172, 3.82, 20.352], [4.056, 2.057, 24.456], [1.142, 8.951, 15.205], [0.103, 0.304, 24.073], [4.109, 0.308, 22.492], [9.304, 2.057, 24.448], [2.693, 2.057, 22.977], [7.94, 5.555, 22.964], [9.303, 5.56, 24.444], [6.499, 9.05, 24.493], [2.917, 2.014, 20.665], [1.247, 2.055, 24.5], [5.354, 0.302, 24.077], [4.106, 3.804, 22.493], [5.513, 3.405, 17.91], [8.357, 3.871, 18.464], [6.825, 3.803, 22.685], [4.316, 7.445, 20.332], [5.353, 7.302, 24.071], [5.225, 5.534, 16.282], [5.354, 3.803, 24.078], [7.942, 2.054, 22.97], [8.098, 2.077, 20.889], [3.057, 5.661, 20.854], [1.576, 3.805, 22.687], [2.858, 7.608, 14.277], [2.842, 9.071, 20.773], [9.353, 7.304, 22.481], [6.826, 0.304, 22.683], [10.395, 5.558, 20.564], [5.566, 1.54, 20.058], [1.654, 2.055, 18.676], [0.101, 3.805, 24.076], [3.995, 0.261, 20.362], [2.69, 5.557, 22.97], [1.246, 5.558, 24.494], [9.358, 0.309, 22.486], [7.999, 5.51, 20.839], [4.104, 7.302, 22.486], [6.498, 2.051, 24.497], [1.615, 9.09, 18.609], [0.497, 3.324, 19.683], [7.902, 0.739, 18.578], [7.188, 0.282, 20.34], [2.968, 3.98, 18.64], [0.462, 7.789, 19.577], [1.551, 9.232, 13.008], [10.106, 10.445, 14.863], [0.101, 7.304, 24.068], [8.156, 9.044, 20.831], [1.573, 7.305, 22.676], [4.056, 9.053, 24.443], [7.94, 9.054, 22.962], [3.693, 0.308, 16.479], [0.154, 2.394, 13.067], [6.824, 7.304, 22.675], [1.248, 9.052, 24.493], [9.167, 7.257, 20.339], [9.305, 9.056, 24.438], [4.054, 5.558, 24.448], [0.604, 0.332, 19.003], [3.102, 7.411, 18.719], [4.045, 7.38, 16.088], [8.325, 7.103, 18.567], [9.608, 0.337, 17.238], [2.649, 8.971, 16.72], [0.237, 4.376, 15.195], [9.204, 7.736, 12.086], [2.933, 2.181, 16.872], [0.148, 5.432, 17.422], [6.607, 2.685, 13.723], [2.002, 0.978, 13.008], [2.285, 0.273, 15.026], [6.927, 5.796, 17.932], [5.414, 5.896, 19.637], [7.898, 4.985, 15.979], [1.505, 5.634, 19.267], [4.526, 3.773, 20.208], [0.504, 7.054, 15.254], [8.415, 0.881, 14.104], [5.567, 0.017, 17.625], [6.392, 4.915, 14.384], [0.261, 9.054, 17.078]]}, "structure_after_r2SCAN": {"cell_angstrom": [10.5, 10.5, 30.0], "elements": "O O Si O O O O Si Si O O Si O O O Si O O Si Si Si O O Si O O O Si O O Si Si O O O O O Si Si O O O Si Si O O Si O O Si O O O O O O O O O Si O Si Si O O O O Si Si O O Si Hf O O O Hf Hf O O O Hf O Hf O Hf Hf O O Hf Hf O O O O Hf O O O O Hf Hf O Hf Hf O O O O O O O O O Hf Hf Hf Hf O O O O O Hf O O Hf O O O O Hf O O O Hf Hf O O O Hf O O O O Y O Y O O O O O O Ce O Ce O O Ce Y O Ce O Y O", "tags": "1000101110101100011011011111001100111011010100010001010111100101000010001122121211112122222221222112121221121122111212221221111111121222112212211111111111111111111111", "positions_angstrom": [[4.922, 10.117, 10.239], [0.514, 7.755, 8.298], [7.578, 5.099, 6.337], [5.448, 2.96, 7.691], [8.544, 2.259, 16.002], [6.96, 9.418, 6.119], [9.507, 10.528, 11.442], [0.052, 3.541, 11.875], [3.411, 0.129, 9.781], [1.35, 4.02, 5.752], [6.469, 8.014, 16.895], [0.034, 3.964, 6.737], [9.612, 2.724, 10.765], [3.803, 7.916, 11.613], [3.249, 5.728, 5.982], [6.077, 6.374, 8.59], [7.47, 6.648, 5.763], [9.98, 6.306, 10.116], [9.01, 1.247, 10.416], [3.808, 7.034, 6.747], [5.411, 2.394, 14.044], [2.846, 5.694, 16.124], [5.039, 7.69, 5.918], [1.224, 5.779, 15.763], [1.589, 3.787, 11.283], [4.331, 1.626, 13.154], [5.692, 1.67, 15.516], [6.564, 9.52, 16.343], [6.71, 7.757, 8.023], [0.316, 5.029, 7.928], [6.503, 10.435, 10.011], [2.487, 7.964, 12.608], [4.504, 6.445, 8.121], [2.979, 3.756, 7.824], [7.948, 10.217, 15.911], [2.523, 0.511, 11.056], [9.919, 5.022, 12.276], [4.164, 3.02, 8.648], [10.25, 6.549, 11.704], [5.827, 6.493, 12.87], [4.05, 3.232, 5.5], [2.014, 5.821, 9.624], [5.555, 2.891, 6.084], [8.49, 9.213, 11.791], [9.461, 0.794, 8.931], [3.743, 1.508, 9.056], [9.966, 0.881, 7.401], [7.387, 9.166, 10.574], [0.534, 10.145, 7.088], [2.902, 4.169, 6.232], [2.411, 9.718, 8.828], [5.822, 6.396, 10.222], [6.595, 4.036, 5.572], [7.822, 9.739, 13.155], [0.008, 2.388, 7.124], [4.794, 3.835, 14.523], [7.372, 1.218, 10.643], [3.673, 5.469, 11.748], [1.275, 6.953, 12.081], [0.559, 6.25, 8.939], [9.084, 4.483, 6.171], [4.861, 6.604, 11.591], [1.488, 8.949, 7.742], [4.024, 3.873, 10.002], [8.576, 0.774, 6.591], [6.12, 1.372, 5.909], [6.996, 5.216, 7.872], [7.029, 0.372, 6.845], [2.772, 4.753, 10.616], [2.605, 8.134, 6.856], [6.599, 0.377, 8.47], [6.583, 7.89, 6.399], [4.211, 4.144, 16.534], [5.318, 9.536, 15.266], [6.902, 5.743, 24.292], [1.983, 0.495, 22.486], [6.936, 1.921, 17.271], [3.094, 9.242, 22.768], [0.572, 2.401, 17.052], [9.76, 3.993, 22.288], [3.47, 0.423, 18.337], [9.803, 3.911, 16.456], [5.857, 9.452, 20.141], [9.563, 4.002, 20.16], [4.46, 2.245, 24.256], [1.42, 9.053, 15.122], [0.507, 0.491, 23.873], [4.513, 0.495, 22.292], [9.708, 2.244, 24.248], [3.097, 2.244, 22.777], [8.344, 5.742, 22.764], [9.707, 5.747, 24.244], [6.903, 9.238, 24.293], [3.34, 2.197, 20.474], [1.651, 2.243, 24.3], [5.758, 0.489, 23.877], [4.51, 3.992, 22.293], [5.883, 3.578, 17.696], [8.747, 4.044, 18.26], [7.229, 3.99, 22.485], [4.715, 7.606, 20.142], [5.757, 7.489, 23.871], [5.577, 5.677, 16.08], [5.758, 3.99, 23.878], [8.346, 2.241, 22.77], [8.482, 2.265, 20.688], [3.465, 5.828, 20.658], [1.98, 3.992, 22.487], [3.039, 7.756, 14.119], [3.229, 9.262, 20.557], [9.757, 7.491, 22.281], [7.23, 0.491, 22.483], [10.782, 5.727, 20.372], [5.979, 1.696, 19.729], [2.031, 2.222, 18.49], [0.505, 3.992, 23.876], [4.406, 0.44, 20.164], [3.094, 5.744, 22.77], [1.65, 5.745, 24.294], [9.762, 0.496, 22.286], [8.378, 5.687, 20.631], [4.508, 7.49, 22.286], [6.902, 2.239, 24.297], [2.02, 9.248, 18.485], [0.879, 3.478, 19.502], [8.277, 0.879, 18.398], [7.6, 0.452, 20.174], [3.338, 4.131, 18.444], [0.847, 7.96, 19.416], [1.652, 9.353, 12.911], [10.412, 10.585, 14.746], [0.505, 7.492, 23.868], [8.562, 9.22, 20.625], [1.977, 7.493, 22.476], [4.46, 9.24, 24.243], [8.344, 9.241, 22.762], [4.043, 0.434, 16.304], [0.126, 2.431, 13.055], [7.228, 7.492, 22.475], [1.652, 9.239, 24.293], [9.547, 7.428, 20.142], [9.709, 9.243, 24.238], [4.458, 5.745, 24.248], [1.004, 0.503, 18.851], [3.469, 7.558, 18.559], [4.406, 7.515, 15.812], [8.705, 7.284, 18.365], [9.978, 0.488, 17.11], [3.018, 9.085, 16.563], [0.628, 4.492, 15.008], [9.238, 7.786, 12.057], [3.314, 2.326, 16.643], [0.512, 5.518, 17.251], [6.914, 2.774, 13.519], [2.164, 1.128, 12.987], [2.575, 0.372, 14.899], [7.316, 5.955, 17.725], [5.794, 6.069, 19.416], [8.247, 5.094, 15.762], [1.896, 5.807, 19.083], [4.899, 3.964, 20.016], [0.754, 7.172, 15.143], [8.664, 0.986, 14.021], [5.912, 0.114, 17.44], [6.698, 5.038, 14.209], [0.612, 9.197, 16.975]]}, "run_times": ["melt and quench of 2 cells with the learned potential PET-MAD, 64 runs (166 atoms): 2,122 to 6,489 s each on 4 vCPUs (AMD EPYC, Intel Xeon).", "r²SCAN relaxation, 128 runs (166 atoms): 437 to 18,633 s each on 16 vCPUs (AMD EPYC, Intel Xeon).", "HSE06 single point, 4 runs (166 atoms): 492 to 839 s each on 16 vCPUs (AMD EPYC)."]}